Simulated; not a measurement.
{"formula": "Y2PdO4", "space_group": "Pbca", "property": "band gap under pressure", "method": {"name": "r²SCAN, from cells of slightly less and more volume with the shape and atoms relaxed, at 0 K", "program": "dft", "known_error": "In our tests of r²SCAN on nine mostly stiff crystals without moments, the gap's dE/d ln V was on average 1.0 eV from the measured one and its dE/dP 7 meV per GPa, though a soft crystal's error per GPa can be many times that."}, "caution": "Some of these results are doubtful; see the notes after them.", "structure": {"cell": {"a": 5.54, "b": 5.563, "c": 11.919}, "sites": [["Y", "8c", 0.0089, 0.0382, 0.3416], ["Pd", "4a", 0, 0, 0], ["O", "8c", 0.1801, 0.6809, 0.9902], ["O", "8c", 0.2421, 0.211, 0.7439]], "relaxed_in": "r²SCAN", "starting_structure": "a calculated one from the Open Quantum Materials Database"}, "values": {"gap_slope_with_pressure_meV_per_GPa": null, "gap_slope_with_log_volume_eV": null, "least_direct_gap_slope_with_log_volume_eV": null, "hydrostatic_bulk_modulus_GPa": null}, "ground_state": {"method": "r²SCAN", "program": "dft", "energy_above_hull_meV_per_atom": 16, "band_gap_eV": 0.67, "magnetic_order": "none"}, "notes_on_the_results": {"notes": ["Under pressure the structure rearranges, with atoms moving by up to 0.23 Å, so the numbers that follow may be far off, and don't count as results. With 2% less and more volume (steps of 0.02 in ln V), and the shape and atoms relaxed, the pressure changes by +2.90 and −2.54 GPa, which is a bulk modulus of 136 GPa. Each 1% of volume changes a by 0.36%, b by 0.14% and c by 0.50%. The r²SCAN gap changes by +24 meV when squeezed and by −21 meV when stretched, so dE/d ln V is −1.12 eV and dE/dP is 8.3 meV per GPa. The least direct gap changes by +40 meV when squeezed and by −60 meV when stretched. Those make no single slope. The squeezed side alone gives a dE/d ln V of −1.98 eV and the stretched side −2.98, and neither counts as a result.", "Its elastic constants didn't settle whether the structure is mechanically stable, and these results are for it with its symmetry kept.", "The remaining notes are on the crystal's structure and ground state.", "In our tests on compounds of Rh, Ir, Pd, Pt or Au with oxygen or a halogen, so narrow a gap in r²SCAN was typically 45 to 65% narrower than HSE06's, which may itself be too wide."]}, "run_times": {"this_property": ["r²SCAN relaxation in a fixed cell, 8 runs (28 atoms, 100 k-points): from 14 s (4 steps) to 75 s (8 steps) on 16 vCPUs, summing to 4.0 min.", "r²SCAN single point with band energies, 3 runs (28 atoms, 64 k-points): from 7 s to 24 s (both of those: bands at 33 k-points) on 16 vCPUs, summing to 45 s.", "Together these used 76 vCPU-minutes."]}}